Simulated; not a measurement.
{"formula": "Y6GeSi2S3", "space_group": "C2/m", "property": "electric field gradients and quadrupole couplings", "method": {"name": "r²SCAN", "program": "dft", "known_error": "In our tests on 74 crystals, 83 quadrupole couplings of various elements lay typically 10% from the measured ones, and within 25% four times in five, though small ones can be far off."}, "notes": ["The gradients are for atoms at rest. Vzz is the tensor's principal value of largest size. A coupling is the size of eQVzz/h, for the isotope's tabulated quadrupole moment Q (Stone, IAEA, INDC(NDS)-0833, 2021). A site's number counts its element's sites in the structure's order."], "caution": "Some of these results are doubtful; see the notes after them.", "structure": {"cell": {"a": 17.684, "b": 4.039, "c": 8.118, "beta": 103.73}, "sites": [["Y", "4i", 0.1662, 0, 0.0863], ["Y", "4i", 0.1677, 0, 0.5812], ["Y", "4i", 0.4989, 0, 0.7512], ["Ge", "2a", 0, 0, 0], ["Si", "4i", 0.3333, 0, 0.6664], ["S", "2c", 0, 0, 0.5], ["S", "4i", 0.3334, 0, 0.1665]], "relaxed_in": "r²SCAN", "starting_structure": "a calculated one from the Alexandria database"}, "values": {"sites": {"Y1": {"Vzz_1e21_V_per_m2": 0.79, "asymmetry": 0.22}, "Y2": {"Vzz_1e21_V_per_m2": 0.85, "asymmetry": 0.0}, "Y3": {"Vzz_1e21_V_per_m2": 0.76, "asymmetry": 0.15}, "Ge": {"Vzz_1e21_V_per_m2": -1.36, "asymmetry": 0.44, "isotope": "73Ge", "quadrupole_coupling_size_MHz": 6.46, "highest_NQR_line_MHz": 1.06}, "Si": {"Vzz_1e21_V_per_m2": -0.47, "asymmetry": 0.1}, "S1": {"Vzz_1e21_V_per_m2": -1.74, "asymmetry": 0.03, "Vzz_axis": "at 53° to its shortest bond (to Y)", "isotope": "33S", "quadrupole_coupling_size_MHz": 2.92, "highest_NQR_line_MHz": 1.46}, "S2": {"Vzz_1e21_V_per_m2": -1.73, "asymmetry": 0.01, "Vzz_axis": "at 54° to its shortest bond (to Y)", "isotope": "33S", "quadrupole_coupling_size_MHz": 2.91, "highest_NQR_line_MHz": 1.45}}}, "ground_state": {"method": "r²SCAN", "program": "dft", "energy_above_hull_meV_per_atom": 49, "magnetic_order": "none"}, "notes_on_the_results": {"notes": ["By Löwdin's projections, S1's p orbital along the axis of Vzz holds 1.60 electrons, and the two across it 1.59 each on average; S2's p orbital along the axis of Vzz holds 1.60 electrons, and the two across it 1.59 each on average. These counts move charge from anions to cations, so they compare only between sites with like neighbours, and to about 0.03 electron. In our tests an imbalance of under 0.2 electron followed the gradient poorly.", "At Y1, Y2, Y3, Ge and Si, a coarser mesh of k-points may change the gradient by up to a quarter, or by 0.04 × 10²¹ V/m² where it is small."]}, "run_times": {"this_property": ["r²SCAN single point with electric field gradients, 2 runs (12 atoms): 13 s (288 k-points) and 21 s (756 k-points) on 16 vCPUs (AMD EPYC).", "r²SCAN single point (12 atoms, 288 k-points): 16 s on 16 vCPUs (Intel Xeon).", "Together these used 13 vCPU-minutes."]}}